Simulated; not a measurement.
{"formula": "Ca5Au2In", "space_group": "I4/mcm", "property": "electric field gradients and quadrupole couplings", "method": {"name": "r²SCAN", "program": "dft", "known_error": "These runs use's own PAW data, which differ from the ground state's."}, "notes": ["The gradients are for atoms at rest. Vzz is the tensor's principal value of largest size. A coupling is the size of eQVzz/h, for the isotope's tabulated quadrupole moment Q (Stone, IAEA, INDC(NDS)-0833, 2021). A site's number counts its element's sites in the structure's order.", "Spin–orbit coupling is left out, which can move the gradients at and beside Au and In. In our tests it moved some heavy elements' by next to nothing, and Bi's in Bi₂Se₃ by over half."], "caution": "Some of these results are doubtful; see the notes after them.", "structure": {"cell": {"a": 8.028, "c": 14.575}, "sites": [["Ca", "4c", 0, 0, 0], ["Ca", "16l", 0.1687, 0.6687, 0.14], ["Au", "8h", 0.3719, 0.8719, 0], ["In", "4a", 0, 0, 0.25]], "relaxed_in": "r²SCAN", "starting_structure": "a calculated one from the Alexandria database"}, "values": {"sites": {"Ca1": {"Vzz_1e21_V_per_m2": 0.71, "asymmetry": 0.0, "isotope": "43Ca", "quadrupole_coupling_size_MHz": 0.704, "highest_NQR_line_MHz": 0.151}, "Ca2": {"Vzz_1e21_V_per_m2": 0.64, "asymmetry": 0.45, "isotope": "43Ca", "quadrupole_coupling_size_MHz": 0.628, "highest_NQR_line_MHz": 0.132}, "Au": {"Vzz_1e21_V_per_m2": -15.5, "asymmetry": 0.14, "Vzz_axis": "at right angles to c (towards a neighbouring Au)", "isotope": "197Au", "quadrupole_coupling_size_MHz": 205, "highest_NQR_line_MHz": 103}, "In": {"Vzz_1e21_V_per_m2": 1.96, "asymmetry": 0.0, "isotope": "115In", "quadrupole_coupling_size_MHz": 36.6, "highest_NQR_line_MHz": 6.11}}}, "ground_state": {"method": "r²SCAN", "program": "dft", "energy_above_hull_meV_per_atom": 0, "magnetic_order": "none"}, "notes_on_the_results": {"notes": ["Among the atoms of Au, Vzz lies along 2 different directions.", "By Löwdin's projections in the DFT code, Au's d orbitals hold 9.69 electrons, and dxy + dx²−y² − (dxz + dyz)/2 − dz² is +0.01, with z along the axis of Vzz. These counts move charge from anions to cations, so they compare only between sites with like neighbours, and to about 0.03 electron. A positive imbalance makes Vzz more positive, but uneven p orbitals, which aren't counted, often outweigh it.", "The gradient at Au is less sure than the known error says. Those of linear gold(I) were 11 to 38% too small, and those of square-planar gold(III) up to 1.9 mm/s off, most of all where the measured one is near zero.", "At Ca1, Ca2 and In, a coarser mesh of k-points may change the gradient by up to a quarter, or by 0.04 × 10²¹ V/m² where it is small."]}, "run_times": {"this_property": ["r²SCAN single point with electric field gradients (16 atoms, 432 k-points): 2.4 min on 4 vCPUs (Intel Xeon).", "r²SCAN single point with electric field gradients on a coarser k-mesh as a check (16 atoms, 200 k-points): 1.7 min on 4 vCPUs (Intel Xeon).", "r²SCAN single point (16 atoms, 200 k-points): 41 s on 4 vCPUs (AMD EPYC).", "Together these used 19 vCPU-minutes."]}}